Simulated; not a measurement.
{"formula": "GaAlGe", "space_group": "Pnma", "property": "relaxed structure and formation energy", "method": {"name": "r²SCAN", "program": "dft", "known_error": "On alloys and other crystals with few anions or none in our tests, it missed measured formation enthalpies by 0.05 eV per atom and volumes by 1.5% on average. Its competing phases and elements may have used any of our builds. Put on one zero, their energies agreed within 0.13 meV per atom in nine of ten, but about one magnetic run in fifty ended in another state."}, "notes": ["The hull is built from a list of measured and predicted phases of these elements, in the same method. Most of those were relaxed by a learned potential and then loosely by DFT, which in a few left the potential's cell as it was.", "The states at the Fermi level are averaged over about 0.1 eV.", "The formation energy is relative to α-Ga, fcc Al and diamond Ge.", "Our list of phases has no other structure of this formula, so none was compared."], "structure": {"cell": {"a": 8.056, "b": 4.185, "c": 7.085}, "sites": [["Ga", "4c", 0.0825, 0.25, 0.071], ["Al", "4c", 0.1449, 0.25, 0.5541], ["Ge", "4c", 0.3395, 0.25, 0.8407]], "relaxed_in": "r²SCAN", "before_relaxation": {"source": "a calculated one from the Alexandria database", "space_group": "Pnma", "cell": {"a": 8.287, "b": 4.183, "c": 6.984}, "sites": [["Ga", "4c", 0.0589, 0.25, 0.1127], ["Al", "4c", 0.136, 0.25, 0.5767], ["Ge", "4c", 0.3225, 0.25, 0.8661]]}}, "values": {"formation_energy_eV_per_atom": 0.133, "energy_above_hull_meV_per_atom": 133, "cohesive_energy_eV_per_atom": 3.3, "band_gap_eV": 0.0, "states_at_fermi_level_per_eV_per_atom": 0.25, "unenhanced_sommerfeld_coefficient_mJ_per_K2_per_mol_of_atoms": 0.58, "density_g_per_cm3": 4.71, "volume_Å3_per_atom": 19.91, "magnetic_order": "none", "dimensions_of_bonding": 3, "is_polar": false, "nearest_neighbours_Å": {"Al–Ge": 2.57, "Ga–Ge": 2.64}, "neighbours": {"Ga": "3 Ge (1 at 2.64 and 2 at 2.90 Å), 2 Ga at 2.68 Å and 2 Al at 3.04 Å", "Al": "4 Ge (2 at 2.57 and 2 at 2.58 Å) and 2 Ga at 3.04 Å", "Ge": "4 Al (2 at 2.57 and 2 at 2.58 Å) and 3 Ga (1 at 2.64 and 2 at 2.90 Å)"}, "shortest_distances_of_other_pairs_Å": {"Al–Al": 3.23}, "lowest_mixture_of_other_formulas": [{"formula": "Al", "share_of_atoms": 0.333}, {"formula": "Ga", "share_of_atoms": 0.333}, {"formula": "Ge", "share_of_atoms": 0.333}], "energy_above_that_mixture_meV_per_atom": 133}, "notes_on_the_results": {"notes": ["DFT reaches this structure both by itself and after a learned potential has taken the relaxation's first steps. No distortion of lower symmetry was looked for, except any that an order of spins or orbitals brings, so the crystal may be unstable against one.", "No moments survive from a start with parallel spins.", "Its electrons could fill whole bands, but these overlap the next by at least 0.76 eV."]}, "run_times": {"relaxation_and_ground_state": ["The learned potential PET-MAD, first guess at the structure, which DFT may not use (12 atoms): 13 s on 4 vCPUs (Intel Xeon).", "r²SCAN single point, 5 runs (12 atoms): from 12 s (144 k-points, light settings) to 23 s (360 k-points) on 4 vCPUs (Intel Xeon), summing to 94 s.", "r²SCAN relaxation, 2 runs (12 atoms): 13 s (168 k-points, 8 steps) and 14 s (360 k-points, 9 steps) on 16 vCPUs.", "r²SCAN relaxation (12 atoms, 60 k-points, 8 steps): 26 s on 4 vCPUs (Intel Xeon).", "r²SCAN single point with band energies (12 atoms, 200 k-points, bands at 184 k-points): 12 s on 16 vCPUs (Intel Xeon).", "Together these used 19 vCPU-minutes."]}}